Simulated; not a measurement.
{"formula": "Ca4GdO(BO3)3", "space_group": "Cm", "property": "magnetic ordering temperature, exchange couplings and magnons", "method": {"name": "r²SCAN fit to collinear orders' energies, with a classical Monte Carlo", "program": "The DFT code and UppASD 6.0.2", "known_error": "Our tests had too few crystals with such spins to give its error."}, "notes": ["The couplings are from the energies of collinear orders, with the relaxed crystal held. 10 runs were made, in cells of up to 36 atoms. The k-meshes have 24 to 36 points.", "The Curie–Weiss temperature is much rougher than an ordering temperature, and can have the wrong sign where couplings compete.", "A coupling's neighbours are the number of such pairs that an atom of its first site has, on average.", "The model lacks the coupling between spins two steps apart along a row of neighbours that repeats every 3.55 Å. Where other fits of ours had such a coupling, it made 23 of 149 otherwise stable orders unstable, so a spiral isn't ruled out for the crystal.", "With the same couplings, quantum spins S would have mean-field and Curie–Weiss temperatures (S + 1)/S times as large as these classical ones.", "The model leaves out the spins' dipolar energy, which matters where they order at a few kelvin.", "The remaining notes are on the crystal's structure and ground state.", "The gap in r²SCAN is typically 20 to 30% too narrow, by our tests.", "r²SCAN can choose the wrong magnetic order, or give one to a crystal that really has none."], "caution": "Some of these results are doubtful; see the notes after them.", "values": {"neel_temperature_K": null, "mean_field_temperature_K": 7.8, "curie_weiss_temperature_K": -7.8, "model_keeps_the_order": true, "magnon_bandwidth_meV": 0.58, "fastest_magnon_speed_km_per_s": 0.31, "mean_spins_with_what_they_induce_μB": {"Gd": 7.0}, "chief_couplings": [{"pair": "Gd–Gd", "distance_Å": 3.55, "neighbours": 2, "spins": "opposed", "J_meV": -1.01}]}, "structure": {"cell": {"a": 8.077, "b": 15.998, "c": 3.552, "beta": 101.28}, "sites": [["Ca", "4b", 0, 0.1127, 0], ["Ca", "4b", 0.1227, 0.3175, 0.3293], ["Gd", "2a", 0.3592, 0, 0.6728], ["B", "2a", 0.7341, 0, 0.3733], ["B", "4b", 0.3093, 0.1944, 0.7549], ["O", "2a", 0.1855, 0, 0.0924], ["O", "2a", 0.5599, 0, 0.2765], ["O", "4b", 0.1521, 0.1718, 0.5572], ["O", "4b", 0.3201, 0.4253, 0.4214], ["O", "4b", 0.3279, 0.269, 0.9502], ["O", "4b", 0.4472, 0.1429, 0.7527]], "relaxed_in": "r²SCAN", "starting_structure": "a measured one from the Crystallography Open Database"}, "ground_state": {"method": "r²SCAN", "program": "dft", "energy_above_hull_meV_per_atom": 0, "magnetic_order": "antiferromagnetic"}, "notes_on_the_results": {"notes": ["They are fitted to E = −Σ J e·e over pairs of unit vectors, so a positive J favours parallel spins. There are 3 couplings, out to 9.0 Å, which take in those of longer bonds. Of the couplings, 2 are too small to tell from none, and taken as none. The fit has no separate term for one bond within that reach. The fit misses the energies by 0.00 meV per spin, where those energies span 2.0 meV per spin.", "All of one atom's couplings add up to: Gd +2.02 meV. In such a sum each counts as positive where it favours this order. In the model, parallel spins lie 2.0 meV per spin above this order, with the structure held.", "In the model this order is stable against every small turn, so no spiral, canting or other order lies lower.", "In a classical Monte Carlo (UppASD) it orders at 0.27 K, against 7.8 K in mean field. Its couplings of over a twentieth of the strongest join the spins only into chains. The Monte Carlo's figure then rests on what little holds the order together, and on the shape of the sample that was simulated, so it isn't given as a value. Whether and where the real crystal orders would also depend on quantum fluctuations and on the anisotropy, which is left out.", "The magnons are from linear spin-wave theory without anisotropy. The long waves' speed in the slowest direction couldn't be settled."]}, "run_times": {"this_property": ["r²SCAN single point, 10 runs (36 atoms, spin-polarised): from 12 s (24 k-points) to 33 s (36 k-points) on 16 vCPUs (AMD EPYC), summing to 3.6 min.", "UppASD, classical Heisenberg Monte Carlo temperature scan with the model's ground state and spin waves (2 spins and 2 couplings per cell, supercells of some thousands of spins): 14 s on 16 vCPUs (Intel Xeon).", "Together these used 62 vCPU-minutes."]}}